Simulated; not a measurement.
{"formula": "Ti2ON2", "space_group": "P1", "property": "refractive index and optical absorption", "method": {"name": "r²SCAN by independent particles, moved to HSE06's gap, without excitons, local fields, phonons or spin–orbit coupling", "program": "dft", "known_error": "In our tests on 54 crystals with direct gaps over 1.2 eV, it missed the refractive index measured below the gap by 3% on average, while Abbe numbers were about a quarter too high, and absorption near the edge was often only half the measured."}, "notes": ["The onsets share the error of HSE06's gap. In our tests on 25 oxides of early transition metals to which it gave 2 to 4 eV, HSE06 missed the measured gap, mostly an edge of absorption, by 0.4 eV on average, and was usually too wide.", "The remaining notes are on the crystal's structure and ground state.", "The gap in r²SCAN is typically 20 to 30% too narrow, by our tests."], "caution": "Some of these results are doubtful; see the notes after them.", "values": {"refractive_index_at_long_wavelengths": 3.0, "electronic_permittivity": 8.97, "refractive_index_at_589_nm": 3.32, "refractive_index_at_589_nm_by_polarisation": {"at 25° from c": 3.29, "at 44° from a": 3.31, "at 33° from b": 3.35}, "birefringence_at_long_wavelengths": 0.043, "birefringence_at_589_nm": 0.058, "abbe_number": null, "onset_of_direct_absorption_at_1_per_μm_eV": 2.62, "onset_above_band_gap_eV": 0.56, "onset_of_direct_absorption_at_10_per_μm_eV": 2.98, "direct_absorption_at_589_nm_per_μm": 0.041, "efficiency_of_an_ideal_solar_cell_0.5_μm_thick_by_direct_absorption_percent": 10.9}, "structure": {"cell": {"a": 8.143, "b": 8.175, "c": 8.167, "alpha": 109.55, "beta": 109.39, "gamma": 109.35}, "sites": [["Ti", "1a", 0, 0, 0], ["Ti", "1a", 0.0022, 0.4994, 0.4914], ["Ti", "1a", 0.0525, 0.825, 0.2823], ["Ti", "1a", 0.2166, 0.5393, 0.2371], ["Ti", "1a", 0.2604, 0.2831, 0.5305], ["Ti", "1a", 0.2639, 0.7878, 0.0322], ["Ti", "1a", 0.2902, 0.0339, 0.832], ["Ti", "1a", 0.4685, 0.7437, 0.7937], ["Ti", "1a", 0.4992, 0.5727, 0.0756], ["Ti", "1a", 0.5132, 0.0814, 0.5757], ["Ti", "1a", 0.5366, 0.3199, 0.2713], ["Ti", "1a", 0.7007, 0.5279, 0.7406], ["Ti", "1a", 0.7392, 0.7871, 0.5351], ["Ti", "1a", 0.7617, 0.2976, 0.0479], ["Ti", "1a", 0.7959, 0.0402, 0.3249], ["Ti", "1a", 0.9592, 0.2545, 0.7948], ["O", "1a", 0.0288, 0.2976, 0.5841], ["O", "1a", 0.0298, 0.0158, 0.7545], ["O", "1a", 0.2434, 0.0549, 0.5768], ["O", "1a", 0.2552, 0.5114, 0.4909], ["O", "1a", 0.5214, 0.0107, 0.7933], ["O", "1a", 0.7945, 0.7778, 0.303], ["O", "1a", 0.8029, 0.561, 0.5428], ["O", "1a", 0.9755, 0.735, 0.9973], ["N", "1a", 0.0181, 0.0579, 0.2618], ["N", "1a", 0.2046, 0.7457, 0.7585], ["N", "1a", 0.2149, 0.5114, 0.9841], ["N", "1a", 0.2892, 0.0603, 0.082], ["N", "1a", 0.2987, 0.8267, 0.3093], ["N", "1a", 0.4771, 0.2761, 0.4864], ["N", "1a", 0.481, 0.5566, 0.3146], ["N", "1a", 0.4863, 0.5104, 0.805], ["N", "1a", 0.5148, 0.3232, 0.0215], ["N", "1a", 0.5309, 0.8368, 0.0745], ["N", "1a", 0.7068, 0.0121, 0.5272], ["N", "1a", 0.7148, 0.7983, 0.7696], ["N", "1a", 0.7462, 0.2386, 0.2622], ["N", "1a", 0.766, 0.3393, 0.8104], ["N", "1a", 0.9774, 0.5637, 0.2741], ["N", "1a", 0.987, 0.2443, 0.0403]], "relaxed_in": "r²SCAN", "starting_structure": "a calculated one from the Materials Project"}, "ground_state": {"method": "r²SCAN", "program": "dft", "energy_above_hull_meV_per_atom": 62, "magnetic_order": "none"}, "notes_on_the_results": {"notes": ["Every transition is moved up by 0.75 eV, which makes the least direct gap 2.06 eV, as in HSE06. That is also its band gap.", "The transition across r²SCAN's least direct gap, at Γ, is forbidden or nearly so: its Kane energy 2|p|²/m is under 0.01 eV. The first transition at that point whose mean Kane energy is 1 eV or more lies 1.09 eV higher.", "Direct absorption that is under 1 per μm, but can still matter in a thick piece, begins at the least direct gap of 2.06 eV.", "Some polarisation reaches 1 per μm at 2.58 eV, and at 2.74 eV all of them do, a spread of 0.16 eV. The first polarisation lies at 47° from b and the last at 10° from c, 81° apart.", "Up to 9 eV, the mean ε₂, smoothed by 0.1 eV, has peaks of 12 at 4.2 eV and 9.0 at 7.7 eV.", "Light of 589 nm lies above the direct gap, so the index there is the real part of a complex one, which we haven't tested and which can change fast with the wavelength. The mean index rises by 0.3360 from 656 to 486 nm, for an Abbe number of 6.9, which doesn't count, since the crystal absorbs at or near those wavelengths.", "Sunlight (AM1.5G) offers 13.3 mA/cm² above the band gap of 2.06 eV, of which a film 500 nm thick on a mirror, with no reflection at its front, absorbs 6.8. With only the radiative loss of a perfect absorber with that gap, a film's efficiency would be 10.9%."]}, "run_times": {"this_property": ["HSE06 single point with band energies (40 atoms, 48 k-points, bands at 4 k-points): 86 s on 32 vCPUs (AMD EPYC).", "r²SCAN single point with independent-particle optics (40 atoms, 48 k-points, 340 bands, k·p interpolation between the k-points): 99 s on 16 vCPUs (AMD EPYC).", "r²SCAN single point with independent-particle optics (40 atoms, 48 k-points, 1 k-point for the optics, 129 empty bands): 60 s on 16 vCPUs (AMD EPYC).", "Together these used 88 vCPU-minutes."]}}